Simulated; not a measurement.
{"formula": "Bi12TiO20", "space_group": "I23", "property": "the gap in a hybrid that is tuned to an exact condition in this crystal", "method": {"name": "an optimally tuned hybrid, starting from the crystal as relaxed in r²SCAN", "program": "Our DFT code; Quantum ESPRESSO 7.5 and the patched development version 8.0dev_s227 for the tuning; Wannier90 4.0.3", "run_in": "an optimally tuned hybrid with spin–orbit coupling", "in_general": "It is a PBE-based variant of Wing et al.'s hybrid (arXiv:2012.03278). Exact exchange has a share 1/ε∞ at long range. At short range it is tuned until removing an electron from a valence Wannier function costs its level's depth. Elements beyond Ni bring spin–orbit coupling. On 16 simple solids' measured cells, ours missed measured gaps by 0.13 eV on average, 0.4 at worst, allowing for omitted zero-point motion. Quantum ESPRESSO gives the energies, Wannier90 the function, pydefect the images' term and our DFT code the bands. Our own scripts find the share and the function's level and spread, and take spin–orbit coupling and off-mesh edges from a simpler hybrid.", "caveats": ["With r²SCAN's permittivity in place of a hybrid's, this version's gaps lay 0.1 eV under the published method's on average in 16 solids, and 0.3 eV under at most."]}, "notes": ["The crystal as relaxed in r²SCAN was calculated, with no atom moved, in a hybrid based on PBE whose share of exact exchange changes smoothly with the distance between electrons, from one value to another, and is half-way at 1.3 Å. That distance, set by a range parameter of 0.2 per bohr, is held fixed. Quantum ESPRESSO and Wannier90 tuned the share, and our DFT code gave the bands.", "The share at short range was tuned on a Wannier function of the topmost isolated valence bands (60 per formula unit), the one whose mean level was highest in a first trial. Its centre is at O, and its spread is 1.56 Å².", "None of the solids behind this hybrid's stated error has an element beyond Ba, so its error here may be larger."], "structure": {"cell": {"a": 10.217}, "sites": [["Bi", "24f", 0.0159, 0.1769, 0.3189], ["Ti", "2a", 0, 0, 0], ["O", "8c", 0.1932, 0.1932, 0.1932], ["O", "8c", 0.3967, 0.3967, 0.3967], ["O", "24f", 0.0125, 0.3667, 0.7478]], "relaxed_in": "r²SCAN", "starting_structure": "a calculated one from the Materials Project"}, "values": {"band_gap_by_the_optimally_tuned_hybrid_in_eV": 3.4, "excess_of_the_least_direct_gap_over_the_band_gap_by_the_optimally_tuned_hybrid_in_eV": 0.28, "tuned_share_of_exact_exchange_at_short_range_in_%": 18.5, "spread_of_the_Wannier_function_that_it's_tuned_on_in_Å²": 1.56}, "notes_on_the_results": {"notes": ["At long range the share is 17.5%, the inverse of the electronic permittivity, which by perturbation theory in r²SCAN is 5.71.", "In exact theory, taking an electron out of the highest filled level costs just that level's depth. A solid's bands are too spread out to show whether a hybrid obeys this, so it is asked of the function. In a cell of 33 atoms, with 0.45 eV added for the hole's periodic images, taking the electron out cost 0.14 eV more than the depth at a share of 15%, and 0.34 eV less than the depth at a share of 27%. A straight line through those gives the tuned share, 18.5%. An error of a tenth in the images' term would move that by 1.1 points.", "Band gap in the tuned hybrid, with spin–orbit coupling: 3.40 eV, indirect, from Γ to a point near k = (0.73, 0, 0). The least direct gap is 3.68 eV, at a point near k = (0.02, 0.01, 0.01). Without the coupling the band gap is 3.71 eV. The change that the coupling makes was found on a coarser k-mesh. Here k is in the reciprocal axes of the conventional cell."]}, "run_times": {"this_calculation": ["Our DFT code, r²SCAN DFPT permittivity and Born charges with their ground state (33 atoms, 3×3×3 k-mesh, 4×4×4 k-mesh for the field's response in a reduced basis): 75 s on one H100 GPU.", "pydefect, image-charge correction: 2 s on 4 vCPUs (AMD EPYC).", "Our DFT code, PBE-based global hybrid single point with band energies, 2 runs (33 atoms): 73 s (2×2×2 k-mesh, bands at 2 k-points) and 4.6 min (3×3×3 k-mesh, bands at 4 k-points) on 16 vCPUs (Intel Xeon).", "Our DFT code, range-separated hybrid single point, 2 runs (33 atoms): 42 s (2×2×2 k-mesh) and 52 s (3×3×3 k-mesh) on 16 vCPUs (AMD EPYC).", "Our DFT code, r²SCAN+SOC single point with band energies (33 atoms, 3×3×3 k-mesh, with a search for the band edges over many further k-points): 32 s on one H100 GPU.", "Our DFT code, PBE-based global hybrid+SOC single point with band energies (33 atoms, 2×2×2 k-mesh, bands at 3 k-points): 4.6 min on 32 vCPUs (AMD EPYC)."]}}